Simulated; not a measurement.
{"formula": "Cs2MoO2S2", "space_group": "C2/c", "property": "refractive index and optical absorption", "method": {"name": "r²SCAN+rVV10 by independent particles, moved to HSE06's gap, without excitons, local fields, phonons or spin–orbit coupling", "program": "dft", "known_error": "In our tests on 54 crystals with direct gaps over 1.2 eV, it missed the refractive index measured below the gap by 3% on average, while Abbe numbers were about a quarter too high, and absorption near the edge was often only half the measured."}, "notes": ["The onsets share the error of HSE06's gap. In our tests on 25 oxides of early transition metals to which it gave 2 to 4 eV, HSE06 missed the measured gap, mostly an edge of absorption, by 0.4 eV on average, and was usually too wide.", "Coordinates of k are in the reciprocal axes of the conventional cell.", "The remaining notes are on the crystal's structure and ground state.", "The gap in r²SCAN+rVV10 is typically 20 to 30% too narrow, by our tests."], "values": {"refractive_index_at_long_wavelengths": 2.03, "electronic_permittivity": 4.13, "refractive_index_at_589_nm": 2.14, "refractive_index_at_589_nm_by_polarisation": {"nearly perpendicular to the bc plane": 1.97, "along b": 2.1, "at 4° from c": 2.34}, "birefringence_at_long_wavelengths": 0.247, "birefringence_at_589_nm": 0.37, "abbe_number": 11, "onset_of_direct_absorption_at_1_per_μm_eV": 3.26, "onset_above_band_gap_eV": 0.19, "onset_of_direct_absorption_at_10_per_μm_eV": 3.32, "direct_absorption_at_589_nm_per_μm": 0, "efficiency_of_an_ideal_solar_cell_0.5_μm_thick_by_direct_absorption_percent": 2.3}, "structure": {"cell": {"a": 11.605, "b": 7.685, "c": 9.777, "beta": 117.91}, "sites": [["Cs", "8f", 0.1976, 0.0598, 0.3364], ["Mo", "4e", 0, 0.5808, 0.25], ["O", "8f", 0.1403, 0.4529, 0.3177], ["S", "8f", 0.0132, 0.2506, 0.9416]], "relaxed_in": "r²SCAN+rVV10", "starting_structure": "a calculated one from the Materials Project"}, "ground_state": {"method": "r²SCAN+rVV10", "program": "dft", "energy_above_hull_meV_per_atom": 0, "magnetic_order": "none"}, "notes_on_the_results": {"notes": ["Every transition is moved up by 0.63 eV, which makes the least direct gap 3.26 eV, as in HSE06. The band gap in HSE06 is 3.07 eV, and without phonons nothing is absorbed between the two.", "The transition across r²SCAN+rVV10's least direct gap, at a point near k = (0, 0.75, 0), is weak: its Kane energy 2|p|²/m is 0.53 eV, as a mean over polarisations. The first transition at that point whose mean Kane energy is 1 eV or more lies 2.10 eV higher. But absorption is strong just above that gap, so the transition across the least direct gap doesn't describe the edge.", "Some polarisation reaches 1 per μm at 3.26 eV, and at 3.78 eV all of them do, a spread of 0.52 eV. The first polarisation lies along c and the last nearly perpendicular to the bc plane, 87° apart.", "Up to 10 eV, the mean ε₂, smoothed by 0.1 eV, has 6 peaks, of which the lowest in energy and the most prominent are 4.0 at 3.7 eV, 5.0 at 4.4 eV, 4.8 at 6.2 eV and 5.8 at 7.0 eV.", "Sunlight (AM1.5G) offers 1.5 mA/cm² above the band gap of 3.07 eV, of which a film 500 nm thick on a mirror, with no reflection at its front, absorbs 0.9 by direct transitions. With only the radiative loss of a perfect absorber with that gap, a film's efficiency would be 2.3%."]}, "run_times": {"this_property": ["HSE06 single point with band energies (14 atoms, 30 k-points, bands at 6 k-points): 23 s on 16 vCPUs (AMD EPYC).", "r²SCAN+rVV10 single point with independent-particle optics (14 atoms, 48 k-points, 135 bands, k·p interpolation between the k-points): 49 s on 4 vCPUs (AMD EPYC).", "r²SCAN+rVV10 single point with independent-particle optics (14 atoms, 48 k-points, 1 k-point for the optics, 40 empty bands): 33 s on 4 vCPUs (AMD EPYC).", "Together these used 12 vCPU-minutes."]}}